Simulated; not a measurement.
{"formula": "SrCo2Ga9", "space_group": "P6/mmm", "property": "Bader charges", "method": {"name": "r²SCAN, with Bader's analysis of the density", "program": "our DFT code", "known_error": "In our tests on over 100 crystals, our DFT code's and VASP's mean charges of an element differed by 0.01 e in the median, and by about 0.3 e at most, in perchlorates, where our DFT code's match a calculation with all the electrons."}, "notes": ["Sites are numbered by element in the order of the structure's list, and are given only where an element's atoms differ by 0.05 e or more.", "A Bader charge is not an oxidation state: in a salt it's usually smaller, and in an alloy it also counts how the atoms share the space.", "Our own script averages the atoms' charges, and gives any maximum of the density on a bond between two like atoms of a non-metal or metalloid to those atoms.", "Electrons between the atoms, as in an electride, count as an atom's unless the density has a maximum there.", "The remaining notes are on the crystal's structure and ground state.", "r²SCAN puts the magnetic metals Cr, Fe and Co too low in energy beside many of their compounds, so one that has been made can seem unstable, most of all where that element is among its competing phases."], "values": {"mean_charges_e": {"Sr": 1.4, "Co": -0.67, "Ga": -0.01}, "charges_of_unlike_sites_e": {"Ga1": 0.15, "Ga2": -0.09}, "mean_basin_volumes_Å3": {"Sr": 20.2, "Co": 13.4, "Ga": 17.6}}, "structure": {"cell": {"a": 7.817, "c": 3.873}, "sites": [["Sr", "1a", 0, 0, 0], ["Co", "2c", "1/3", "2/3", 0], ["Ga", "3f", 0.5, 0, 0], ["Ga", "6m", 0.2098, 0.4196, 0.5]], "relaxed_in": "r²SCAN", "starting_structure": "a calculated one, made by putting other elements into a structure from the Materials Project or the Crystallography Open Database and relaxing it with the learned potential PET-OMat"}, "ground_state": {"method": "r²SCAN", "program": "our DFT code", "energy_above_hull_meV_per_atom": 4, "magnetic_order": "none"}, "run_times": {"this_property": ["Our DFT code, r²SCAN single point with Bader charges (12 atoms, 637 k-points): 48 s on 4 vCPUs (AMD EPYC)."]}}